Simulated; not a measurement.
{"formula": "(NH4)2Fe3(P2O7)2·2H2O", "space_group": "P2_1/c", "property": "refractive index and optical absorption", "method": {"name": "r²SCAN+U+rVV10 by independent particles, moved to HSE06's gap, without excitons, local fields, phonons or spin–orbit coupling", "program": "dft", "known_error": "We have no test on magnets, and in our tests on 54 other crystals with direct gaps over 1.2 eV, it missed the refractive index measured below the gap by 3% on average."}, "notes": ["In a magnet one shift for all transitions is crude, and those within an ion's own shell, which colour many such crystals, are missing. Local fields would lower the index and the absorption most for light polarised perpendicular to its layers. In our tests on four layered semiconductors, that index less the one within the layers was 0.2 to 0.6 too high, so a large birefringence may be half the real one, and a small one many times too small or of the wrong sign.", "The onsets share the error of HSE06's gap. In our tests on 44 magnetic insulators of 3d metals, HSE06 missed the measured gap, mostly an edge of absorption, by 0.7 eV on average, and was usually too wide.", "Coordinates of k are in the reciprocal axes of the conventional cell.", "The remaining notes are on the crystal's structure and ground state.", "In our tests on oxides, the gap in r²SCAN with a U missed measured ones by 0.5 eV on average, and was about as often too wide as too narrow.", "r²SCAN+U+rVV10 can choose the wrong magnetic order, or give one to a crystal that really has none."], "values": {"refractive_index_at_long_wavelengths": 1.63, "electronic_permittivity": 2.66, "refractive_index_at_589_nm": 1.65, "refractive_index_at_589_nm_by_polarisation": {"along b": 1.64, "at 14° from c": 1.65, "at 24° from a": 1.65}, "birefringence_at_long_wavelengths": 0.011, "birefringence_at_589_nm": 0.011, "abbe_number": 62, "onset_of_direct_absorption_at_1_per_μm_eV": 4.57, "onset_above_band_gap_eV": 0.6, "onset_of_direct_absorption_at_10_per_μm_eV": 6.81, "direct_absorption_at_589_nm_per_μm": 0, "efficiency_of_an_ideal_solar_cell_0.5_μm_thick_by_direct_absorption_percent": 0.0}, "structure": {"cell": {"a": 9.271, "b": 8.104, "c": 9.377, "beta": 99.44}, "sites": [["N", "4e", 0.4352, 0.2309, 0.0187], ["H", "4e", 0.2166, 0.0253, 0.7409], ["H", "4e", 0.3738, 0.5123, 0.2043], ["H", "4e", 0.3514, 0.1964, 0.5401], ["H", "4e", 0.4374, 0.1223, 0.0783], ["H", "4e", 0.4243, 0.203, 0.9115], ["H", "4e", 0.4637, 0.7113, 0.9476], ["Fe", "2a", 0, 0, 0], ["Fe", "4e", 0.1338, 0.6384, 0.9984], ["P", "4e", 0.0964, 0.2031, 0.2895], ["P", "4e", 0.3015, 0.5558, 0.7346], ["O", "4e", 0.003, 0.2088, 0.1396], ["O", "4e", 0.0394, 0.0784, 0.3876], ["O", "4e", 0.1278, 0.1297, 0.8605], ["O", "4e", 0.189, 0.6207, 0.6104], ["O", "4e", 0.2538, 0.1348, 0.2618], ["O", "4e", 0.2695, 0.507, 0.1617], ["O", "4e", 0.3008, 0.6474, 0.8758], ["O", "4e", 0.4542, 0.5386, 0.6991]], "relaxed_in": "r²SCAN+U+rVV10 (U = 2.5 eV on Fe)", "starting_structure": "a measured one from the Crystallography Open Database"}, "ground_state": {"method": "r²SCAN+U+rVV10", "program": "dft", "energy_above_hull_meV_per_atom": 0, "magnetic_order": "antiferromagnetic"}, "notes_on_the_results": {"notes": ["Every transition is moved up by 0.70 eV, which makes the least direct gap 4.01 eV, as in HSE06. The band gap in HSE06 is 3.97 eV, and without phonons nothing is absorbed between the two.", "The transition across r²SCAN+U+rVV10's least direct gap, at the zone-boundary point k = (0, 0.5, 0), is forbidden or nearly so: its Kane energy 2|p|²/m is under 0.01 eV. No transition at that point up to 3.0 eV higher has a mean Kane energy of 1 eV.", "Direct absorption that is under 1 per μm, but can still matter in a thick piece, begins at the least direct gap of 4.01 eV.", "Some polarisation reaches 1 per μm at 4.23 eV, and each has done so by 5.60 eV. But they don't all reach it at once until 6.08 eV."]}, "run_times": {"this_property": ["HSE06 single point with band energies (74 atoms, 8 k-points, bands at 5 k-points, spin-polarised): 2.0 min on 32 vCPUs (AMD EPYC).", "r²SCAN+U+rVV10 single point with independent-particle optics (74 atoms, 54 k-points, 389 bands, k·p interpolation between the k-points, spin-polarised): 4.7 min on 16 vCPUs (AMD EPYC).", "r²SCAN+U+rVV10 single point with independent-particle optics (74 atoms, 54 k-points, 1 k-point for the optics, 132 empty bands, spin-polarised): 8.9 min on 16 vCPUs (AMD EPYC).", "Together these used 4.7 vCPU-hours."]}}